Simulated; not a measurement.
{"formula": "Ag2BeSnSe4", "space_group": "I-4", "property": "point defect", "of": {"defect": "Cr on Sn's site"}, "method": {"name": "DD-RSH-CAM supercell at one k-point, with the atoms held where r²SCAN+rVV10 left them after a search in PBEsol, and corrected for its size", "program": "VASP 6.6.1, with our DFT code for the band gap and the permittivities, and pydefect 0.10.1 for the correction", "known_error": "Only four levels of V to Ni in semiconductors were checked, which were 0.5 eV from measured ones on average and up to 1.2."}, "notes": ["Charges from +2 to −4 were calculated, in a supercell of 48 atoms whose images lie 10.9 Å apart. There, at one mean-value k-point, away from Γ, VASP relaxed 35 defect structures with PBEsol, and then, with r²SCAN+rVV10, the best at each charge that the defect held. A relaxation stops, often at its first step in the second functional, once it is predicted to gain under 4 meV more in the first or 8 meV in the second, and that gain is counted. One that runs out of steps may have up to 50 meV left. The size correction (after Kumagai and Oba) uses a static permittivity of 10.9 to 11.1 by axis.", "The remaining notes are on the crystal's structure and ground state.", "r²SCAN+rVV10 puts Cu's and Ag's filled d levels too high, so such a compound's gap is typically 0.6 to 1.1 eV too narrow, and can close."], "caution": "Some of these results are doubtful; see the notes after them.", "values": {"stable_charges": null, "transition_levels": null}, "structure": {"cell": {"a": 5.965, "c": 10.844}, "sites": [["Ag", "2a", 0, 0, 0], ["Ag", "2c", 0, 0.5, 0.25], ["Be", "2b", 0, 0, 0.5], ["Sn", "2d", 0, 0.5, 0.75], ["Se", "8g", 0.2159, 0.227, 0.6127]], "relaxed_in": "r²SCAN+rVV10", "starting_structure": "a calculated one from the Alexandria database"}, "ground_state": {"method": "r²SCAN+rVV10", "program": "our DFT code", "energy_above_hull_meV_per_atom": 15, "magnetic_order": "none"}, "notes_on_the_results": {"notes": ["VASP then ran DD-RSH-CAM on five of the defect's structures and on the perfect cell, with the atoms held. Those are the states that were stable in r²SCAN or might become so, and the hybrid hasn't tested any other charge. The valence-band top is the perfect cell's highest level, moved by r²SCAN's step from its k-point to the true top, and the gap of 1.8 eV is DD-RSH-CAM's by our DFT code. These values leave out spin–orbit coupling, which narrows the ground state's gap by 0.04 eV. DD-RSH-CAM's share of exact exchange falls from 100% at short range to 12% at long range, which is the inverse of the crystal's electronic permittivity, and is half way between at 0.4 Å.", "Its levels in DD-RSH-CAM aren't settled, since at a charge of +1 a carrier has a wide orbital, which in so small a cell gains up to 0.2 eV too much by exchange with itself.", "Counting from the valence-band top, the study from r²SCAN+rVV10's energies, in HSE06's gap of 1.4 eV, has (0/−1) at 1.05 eV. That puts (0/−1) 0.38 eV below HSE06's conduction-band bottom.", "These further numbers aren't settled. By DD-RSH-CAM's own states, at +2, +1, 0, −1 and −2, (+1/0) lies 0.04 eV above the valence-band top, (0/−1) lies 0.53 eV above the valence-band top and (−1/−2) lies 0.41 eV below the conduction-band bottom. The energy of so spread a hole depends on the cell. At its one k-point, the perfect crystal's highest filled level lies 0.13 eV below the valence-band top, and the hole gains up to 0.21 eV by exchange with itself."]}, "run_times": {"this_property": ["Our DFT code, r²SCAN DFPT permittivity and Born charges with their ground state (8 atoms, 128 k-points, 9×9×9 k-mesh for the density and further k-points of its own for the field's response): 70 s on 16 vCPUs (AMD EPYC).", "Our DFT code, RPA@r²SCAN dielectric matrix at one q-point with its ground state (8 atoms, 4 k-points, 805 empty bands, 150 eV screening cutoff): 19 s on 16 vCPUs (AMD EPYC).", "Our DFT code, DD-RSH-CAM single point (8 atoms, 75 k-points): 50 s on 16 vCPUs (AMD EPYC).", "Our DFT code, DD-RSH-CAM's screened stand-in single point with band energies (8 atoms, 75 k-points, bands at 2 k-points): 63 s on 16 vCPUs (AMD EPYC).", "Our DFT code, r²SCAN single point, 2 runs (8 atoms): 10 s (4×4×4 k-mesh) and 19 s (200 k-points) on 4 vCPUs (AMD EPYC).", "Our DFT code, r²SCAN single point with band energies, 3 runs (8 atoms): from 12 s (5×5×5 k-mesh, bands at 4 k-points) to 32 s (128 k-points, bands at 97 k-points) on 4 vCPUs (AMD EPYC), summing to 59 s.", "Our DFT code, HSE06 single point with band energies (8 atoms, 75 k-points, bands at 2 k-points): 68 s on 16 vCPUs (AMD EPYC).", "Our DFT code, r²SCAN DFPT Γ-point phonons, permittivity and Born charges with their ground state (8 atoms, 128 k-points, 9×9×9 k-mesh for the density and further k-points of its own for the field's response): 1.9 min on 16 vCPUs (AMD EPYC).", "pydefect, finite-size charge corrections, 40 runs: 2 to 3 s each on 4 vCPUs, summing to 85 s.", "Its runs, timed or not, include those on the perfect crystal, and the semilocal search for the defect's structures."]}}